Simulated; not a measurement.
{"formula": "Mg3BiSb", "space_group": "P3m1", "property": "Raman spectrum", "method": {"name": "harmonic modes at Γ, from force constants by displacements in r²SCAN+rVV10, and Born charges and Raman tensors by perturbation theory in r²SCAN, with Placzek's formula for a powder's areas at 532 nm and 300 K, off resonance", "program": "The DFT code, with our own scripts for the modes, their symmetries and their areas", "known_error": "In our tests on 40 insulators, half of 110 measured Raman lines were met within 1.4%, and nine in ten within 7%; the line of largest area was the one that is measured strongest in 8 of 10 crystals (whose spectra we took from memory), and no efficiency was set against a measured one."}, "notes": ["Strongest means of largest area. Widths aren't calculated, and a narrow line may stand taller.", "Only a few kinds of bond are examined in naming a mode's motion, so it may also stretch others.", "Polar modes are given at their transverse frequencies, with only the Raman area that is scattered within about 15 cm⁻¹ of those. Their longitudinal and oblique waves scatter at other frequencies, and are left out of the lines, the total and the shares.", "The vibrations are calculated without spin–orbit coupling, which can shift them with such heavy atoms.", "Stability away from Γ wasn't calculated.", "The remaining notes are on the crystal's structure and ground state.", "The ground state's two gaps alone don't show whether spin–orbit coupling has inverted the bands.", "Without spin–orbit coupling, the gap in r²SCAN+rVV10 of a compound of Pb, Bi or Po can be far wider than the real one, as it is in PbTe and Bi₂Te₃.", "With spin–orbit coupling a gap in r²SCAN+rVV10 is usually too narrow, unless the bands are inverted, so it needn't be nearer the real one than the gap without."], "caution": "Some of these results are doubtful; see the notes after them.", "structure": {"cell": {"a": 4.599, "c": 7.295}, "sites": [["Mg", "1a", 0, 0, 0], ["Mg", "1b", "1/3", "2/3", 0.2624], ["Mg", "1c", "2/3", "1/3", 0.6403], ["Bi", "1a", 0, 0, 0.412], ["Sb", "1b", "1/3", "2/3", 0.8627]], "relaxed_in": "r²SCAN+rVV10", "starting_structure": "a calculated one from the Materials Project"}, "values": {"lines_allowed_by_symmetry": 8, "strongest_line_cm-1": 104, "strongest_line_percent_of_area": 58, "strongest_line_efficiency_1e-9_per_cm_per_sr": 10000, "total_efficiency_1e-9_per_cm_per_sr": 18000, "lines": [{"frequency_cm-1": 68, "symmetry": "E", "area_percent_of_strongest": 59, "kinetic_energy_and_motion": "Sb 54%, Bi 39%"}, {"frequency_cm-1": 104, "symmetry": "A1", "area_percent_of_strongest": 100, "kinetic_energy_and_motion": "Sb 52%, Bi 44%"}, {"frequency_cm-1": 124, "symmetry": "E", "area_percent_of_strongest": 1, "kinetic_energy_and_motion": "Mg 94%; stretches Mg–Bi and Mg–Sb"}, {"frequency_cm-1": 142, "symmetry": "A1", "area_percent_of_strongest": "<1", "kinetic_energy_and_motion": "Mg 82%; stretches Mg–Sb and Mg–Bi"}, {"frequency_cm-1": 216, "symmetry": "E", "area_percent_of_strongest": "<1", "kinetic_energy_and_motion": "Mg 88%; stretches Mg–Bi and Mg–Sb"}, {"frequency_cm-1": 218, "symmetry": "A1", "area_percent_of_strongest": 3, "kinetic_energy_and_motion": "Mg 99%"}, {"frequency_cm-1": 238, "symmetry": "E", "area_percent_of_strongest": 3, "kinetic_energy_and_motion": "Mg 93%; stretches Mg–Sb"}, {"frequency_cm-1": 249, "symmetry": "A1", "area_percent_of_strongest": 5, "kinetic_energy_and_motion": "Mg 97%; stretches Mg–Sb and Mg–Bi"}], "optical_modes_by_where_symmetry_allows_them": {"Raman and infrared": "4A1 + 4E"}, "mean_electronic_permittivity": 12.81}, "ground_state": {"method": "r²SCAN+rVV10", "program": "dft", "energy_above_hull_meV_per_atom": 6, "magnetic_order": "none"}, "notes_on_the_results": {"notes": ["In the vibration at 104 cm⁻¹, with the largest move of an atom taken as 0.1 Å, the first-order changes of length include −0.03 to +0.05 Å for Mg–Sb (2.84 to 3.11 Å long, and changing most at 2.92) and −0.06 to +0.08 Å for Mg–Bi (2.87 to 3.13 Å long, and changing most at 3.01).", "For the three strongest lines, the sites with at least 15% of the kinetic energy are: Sb (52%) and Bi (44%) in the A1 line at 104 cm⁻¹; Sb (54%) and Bi (39%) in the E line at 68 cm⁻¹; Mg2 (46%), Mg3 (29%) and Mg1 (22%) in the A1 line at 249 cm⁻¹. An element's sites are numbered in the structure's order.", "With a least direct gap of only 1.07 eV in r²SCAN+rVV10, the Raman strengths are rough, and in our test a gap of 1.2 eV gave ZnO the wrong strongest line. They grow fast as a gap narrows, so any error in the gap shows in them, and a laser of 2.33 eV that is near the real gap, or above it, gives other strengths, by resonance."]}, "run_times": {"this_property": ["r²SCAN+rVV10 finite-difference Γ-point phonons with their ground state (5 atoms, 240 k-points): 82 s on 4 vCPUs (Intel Xeon Platinum 8488C).", "r²SCAN DFPT permittivity and Born charges with their ground state (5 atoms, 240 k-points, further k-points of its own for the field's response): 1.7 min on 4 vCPUs (Intel Xeon 6975P-C).", "r²SCAN DFPT Raman tensors and χ⁽²⁾ with their ground state (5 atoms, 100 k-points, 800-point k-mesh for the density and further k-points of its own for the field's response): 6.9 min on 16 vCPUs (AMD EPYC).", "Together these used 2.0 vCPU-hours."]}}